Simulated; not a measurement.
{"formula": "Np3Se5", "space_group": "Pnma", "property": "Bader charges", "method": {"name": "r²SCAN, with Bader's analysis of the density", "program": "our DFT code", "known_error": "In our tests on over 100 crystals, our DFT code's and VASP's mean charges of an element differed by 0.01 e in the median, and by about 0.3 e at most, in perchlorates, where our DFT code's match a calculation with all the electrons."}, "notes": ["Sites are numbered by element in the order of the structure's list, and are given only where an element's atoms differ by 0.05 e or more.", "A Bader charge is not an oxidation state: in a salt it's usually smaller, and in an alloy it also counts how the atoms share the space.", "Our own script averages the atoms' charges, and gives any maximum of the density on a bond between two like atoms of a non-metal or metalloid to those atoms.", "The values leave out spin–orbit coupling.", "The remaining notes are on the crystal's structure and ground state.", "A partly filled 5f shell has several states in r²SCAN, and a calculation can end in one that is up to 0.1 eV per atom above the lowest, with another gap and another ranking of the magnetic orders.", "The ground state's moments on neptunium are the spins alone, without the orbital moments that spin–orbit coupling brings. The real moments on neptunium, and their order, may be quite different, or they may vanish.", "r²SCAN puts the filled 5f levels of neptunium too high and the empty ones too low, so the real gap may be much wider than r²SCAN's.", "The ground state's band edges weren't searched for again with spin–orbit coupling, so its gap with that may be too wide. The ground state's two gaps alone don't show whether spin–orbit coupling has inverted the bands.", "With spin–orbit coupling a gap in r²SCAN is usually too narrow, unless the bands are inverted, so it needn't be nearer the real one than the gap without.", "r²SCAN can choose the wrong magnetic order, or give one to a crystal that really has none."], "structure": {"cell": {"a": 12.426, "b": 8.423, "c": 7.857}, "sites": [["Np", "4c", 0.0048, 0.25, 0.0617], ["Np", "8d", 0.1768, 0.4982, 0.5221], ["Se", "4c", 0.0009, 0.25, 0.4564], ["Se", "4c", 0.1868, 0.25, 0.8331], ["Se", "4c", 0.2874, 0.25, 0.3068], ["Se", "8d", 0.0971, 0.5388, 0.1671]], "relaxed_in": "r²SCAN", "starting_structure": "a measured one from the Crystallography Open Database"}, "values": {"mean_charges_e": {"Np": 1.84, "Se": -1.1}, "charges_of_unlike_sites_e": {"Np1": 1.89, "Np2": 1.82, "Se1": -1.15, "Se2": -1.14, "Se3": -1.15, "Se4": -1.04}, "mean_basin_volumes_Å3": {"Np": 21.1, "Se": 28.5}}, "ground_state": {"method": "r²SCAN", "program": "our DFT code", "energy_above_hull_meV_per_atom": 0, "magnetic_order": "ferromagnetic"}, "run_times": {"this_property": ["Our DFT code, r²SCAN single point with Bader charges (32 atoms, 64 k-points, spin-polarised): 12 min on 16 vCPUs (Intel Xeon)."]}}